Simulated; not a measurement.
{"about": "The threshold displacement energy is the least kinetic energy that one atom of a crystal has to be given for a defect to be left behind. It decides which ions and electrons damage the crystal in plasma etching, ion implantation and electron microscopy, and it depends strongly on the direction of the kick.", "case": "C, bonded to 4 Si, in SiC (4H structure), kicked in one direction (about 3° off [1 1 −2 0], 36° from pointing at a bonded neighbour)", "series": ["Displacing C, bonded to 4 Si, in SiC (4H structure), as the kick's direction (indexed in hexagonal axes) changes", "Displacing an atom X, bonded to 4 A, in crystals AX of the 4H structure, with the kick's direction fixed (about 3° off [1 1 −2 0], 36° from pointing at a bonded neighbour), as the crystal changes"], "method": "Born–Oppenheimer molecular dynamics in r²SCAN, in VASP (plane waves to 400 eV, the PAW files Si_GW, C_GW_new, the Γ point alone, no spin, and Gaussian smearing of 0.1 eV), in a cell of 192 atoms at the lattice constants of r²SCAN. One atom of the relaxed crystal is given the kick, and our own velocity Verlet integrator moves the atoms on VASP's forces. Friction on the half of the atoms that lie farthest from the kick stands in for the rest of the crystal. A trajectory ends once every atom is back on a site of its own element, though not necessarily its first one, or once the damage has stopped changing. What is left is then relaxed, and counts as damage if an atom is still out of place and the cell lies over 0.5 eV above the perfect one. The kick is raised in strides of 20%, or more while no atom gets far, and the first stride that leaves damage is halved. Where an atom first went over 1.8 bonds and came back, at under two thirds of the threshold, the kicks 9.5% on either side are tried too. Of this element's two sites, the struck one is that with an atom of the other element 3.15 Å away along c.", "limits": "The nuclei are classical and start at rest, with no thermal or zero-point motion, which would blur the threshold. The electrons stay in their lowest state without spin, so excited states and doping play no part. The cell as a whole is neutral, though a vacancy and an interstitial in it can take opposite charges. Damage counts as lasting if it's still there at the end, however small the barrier to its healing, so much of it may not survive at room temperature. A stronger kick doesn't always leave more damage, and a narrow window of damage can be missed between the kicks that were tried, or below them.", "tests_of_the_method": "The cell's size, the friction and the rules for ending a trajectory were tested without DFT, on 180 thresholds in eight classical models of Si, diamond, SiC, GaN, CdTe, quartz and MgO, against longer runs in cells of about 4,000 atoms with no friction, and with the damage relaxed in both. Of the thresholds for any damage, 60% were the same and 86% within 20%, but 8% differed by over a factor of 1.5, and those for a vacancy and an interstitial did about as well. In the same models a search in steps of 9.5% found a lower window of damage in a tenth of the cases, a median 30% lower. The PAW files' errors at short range are from two free atoms' energy in r²SCAN, in VASP at 400 eV, less that with all electrons, in PySCF. Of 24 relaxed vacancy–interstitial pairs that were drawn at random (in Al2O3, AlN, GaAs, Ge, MgO, Si3N4, SiC, SiGe, SiO2), and run for 0.5 ps at about 250 K, 24 lasted. ", "lab_check": "In tetrahedral semiconductors this method passed its check against measurements. It sets r²SCAN's least threshold for a vacancy and an interstitial, over 10 to 16 directions, against one study's least threshold for each atom, as measured by irradiation with electrons: Si in Si, 10.4 against 12.9 eV (−19%, Loferski and Rappaport, Phys. Rev. 111, 432 (1958)); Ge in Ge, 9.52 against 14.5 eV (−34%, Loferski and Rappaport, Phys. Rev. 111, 432 (1958)); C in diamond, 31.1 against 35 eV (−11%, Phys. Rev. B 14, 3690 (1976)); C in SiC (3C), 18 against 21 eV (−14%, Limoge, C. R. Physique 9, 370 (2008)); As in GaAs, 10.4 against 10 eV (+4%, Barry et al., IEEE Trans. Nucl. Sci. 37, 1726 (1990)); P in InP, 10.4 against 8 eV (+30%, Massarani and Bourgoin, Phys. Rev. B 34, 2470 (1986)); Ga in GaN, 23.7 against 19 eV (+25%, IEEE Trans. Nucl. Sci. (2002)). The median error is 19%, against a pass mark of 25%. Of the 13 pairs whose measured values differ by a factor of 1.5 or more, 11 are in the right order, against a mark of 80%, and the error in their log ratios is 32% of those ratios' size, against a mark of 50%. Our rule for an empty site was changed after InP's first results had been seen. That is 7 of the 14 atoms that were planned, and the rest were left out for their cost and their little use in chips. Indium in InP wasn't among them, as its two measurements disagree (3 to 4 eV, and 6.7), but our 10.4 eV is at least 55% over both, and with 6.7 the pairs' order would just miss its mark. Our damage may be among any element and has to last only a picosecond or less, whereas a measurement is put down to one element, and sees only defects that last far longer.", "crystal_in_r²SCAN": {"name": "SiC (4H structure)", "axes_in_which_directions_are_indexed_Å": {"a": [3.077, 0.0, 0.0], "b": [-1.539, 2.665, 0.0], "c": [0.0, 0.0, 10.075]}, "volume_per_atom_Å³": 10.33, "masses_Da": {"Si": 28.08, "C": 12.01}, "shortest_distance_between_the_supercell's_images_Å": 13.7, "the_struck_atom's_bonds_Å": {"Si": [1.88, 1.89, 1.89, 1.89]}, "the_struck_atom's_Bader_charge": -2.74, "mean_Bader_charges": {"Si": 2.74, "C": -2.74}}, "direction": {"name": "about 3° off [1 1 −2 0], 36° from pointing at a bonded neighbour", "unit_vector": [0.53, 0.847, 0.039], "atoms_near_its_line": [{"element": "Si", "ahead_Å": 1.53, "aside_Å": 1.1}, {"element": "C", "ahead_Å": 3.07, "aside_Å": 0.16}, {"element": "Si", "ahead_Å": 3.16, "aside_Å": 1.74}, {"element": "Si", "ahead_Å": 4.6, "aside_Å": 1.14}]}, "threshold_displacement_energy_in_r²SCAN": {"for_any_lasting_damage": {"eV": 19.7, "between_eV": [18.8, 20.6]}, "for_a_vacancy_and_an_interstitial": {"eV": 19.7, "between_eV": [18.8, 20.6]}, "about": "Each is the middle of the two kicks that it lies between. The second needs an empty site: one that is left over when as many sites as possible are each given an atom of their own, within 0.8 of their shortest bond, or 0.65 for an atom of another element that has a nearer site. The second is usually sought up to three times the first, or 153 eV. The first also counts switched bonds and swapped atoms, if they cost over 0.5 eV. Either counts damage among any of the crystal's elements, and not only the struck one."}, "kicks_tried_in_r²SCAN": [{"kick_eV": 11.9, "outcome": "no damage: the crystal healed", "farthest_move_of_the_struck_atom_Å": 1.31, "most_kinetic_energy_of_another_atom_eV": 1.9, "fs": 137, "steps": 85, "drift_in_energy_as_percent_of_the_kick": 0.9}, {"kick_eV": 14.3, "outcome": "no damage: the crystal healed", "farthest_move_of_the_struck_atom_Å": 1.53, "most_kinetic_energy_of_another_atom_eV": 2.2, "fs": 123, "steps": 81, "drift_in_energy_as_percent_of_the_kick": 0.9}, {"kick_eV": 17.2, "outcome": "no damage: the crystal healed", "farthest_move_of_the_struck_atom_Å": 1.87, "most_kinetic_energy_of_another_atom_eV": 2.6, "fs": 106, "steps": 63, "drift_in_energy_as_percent_of_the_kick": 0.7}, {"kick_eV": 18.8, "outcome": "no damage: the crystal healed", "farthest_move_of_the_struck_atom_Å": 2.26, "most_kinetic_energy_of_another_atom_eV": 2.7, "fs": 132, "steps": 76, "drift_in_energy_as_percent_of_the_kick": -0.5}, {"kick_eV": 20.6, "outcome": "damage (empty sites: 1 C; atoms between sites or sharing one: 2 C)", "farthest_move_of_the_struck_atom_Å": 2.94, "most_kinetic_energy_of_another_atom_eV": 2.9, "stored_energy_eV": 10.43, "fs": 333, "steps": 129, "drift_in_energy_as_percent_of_the_kick": 0.0}], "course_of_the_weakest_damaging_kick_in_r²SCAN": {"kick_eV": 20.6, "columns": ["fs", "the struck atom's distance from its site, Å", "its kinetic energy, eV", "the cell's potential energy, eV"], "rows": [[2.47, 0.44, 17.96, 2.62], [3.72, 0.64, 14.79, 5.68], [5.03, 0.83, 11.52, 8.51], [7.22, 1.09, 9.61, 8.8], [10.72, 1.45, 8.18, 9.21], [16.62, 1.95, 3.39, 14.47], [23.69, 2.36, 1.25, 16.57], [37.62, 2.73, 1.43, 15.91], [53.63, 2.92, 0.51, 17.2], [82.13, 2.6, 0.85, 15.41], [122.87, 2.23, 0.39, 15.23], [180.45, 2.49, 0.08, 14.9], [271.43, 2.39, 0.12, 13.94]], "highest_potential_energy": {"eV": 17.75, "as_percent_of_the_kick": 86, "fs": 59.2, "the_struck_atom's_distance_from_its_site_Å": 2.94}, "most_kinetic_energy_of_another_atom": {"element": "Si", "eV": 2.92, "fs": 9.8}, "closest_approaches_Å": {"C–C": 1.24, "C–Si": 1.37, "Si–Si": 2.32}, "error_of_the_PAW_files_for_two_free_atoms_that_close_as_percent_of_the_kick": {"C–C": 0.1, "C–Si": 0.0}}, "what_it_leaves_in_r²SCAN": {"kick_eV": 20.6, "the_struck_atom_ends": "sharing a site of C with an atom of C, 2.5 Å from its start", "empty_sites": [{"element": "C", "from_the_struck_atom's_site_Å": 0.0}], "atoms_out_of_place": 2, "those_atoms": [{"atom": "the struck C (number 4)", "moved_Å": 2.5, "nearest_site": "C", "from_that_site_Å": 0.67, "from_the_nearest_empty_site_or_its_periodic_image_Å": 2.5, "shares_that_site_with_number": 20, "neighbours_Å": [["C", 1.36], ["Si", 1.9], ["Si", 1.91], ["Si", 1.94]]}, {"atom": "another C (number 20)", "moved_Å": 0.85, "nearest_site": "C", "from_that_site_Å": 0.85, "from_the_nearest_empty_site_or_its_periodic_image_Å": 3.33, "shares_that_site_with_number": 4, "neighbours_Å": [["C", 1.36], ["Si", 1.74], ["Si", 1.91]]}], "atoms_that_took_a_like_atom's_site": 0, "stored_energy_eV": 10.43, "stored_as_percent_of_the_kick": 51}, "energies_by_method": {"about": "Single points in VASP, without spin, on the r²SCAN structures from the kick of 20.6 eV, each less the perfect cell's energy in the same method. They show how far the methods agree on the energies behind the threshold, and aren't thresholds themselves.", "potential_energy_of_its_highest_frame": {"r²SCAN": {"eV": 17.75}, "PBEsol": {"eV": 16.18, "percent_over_r²SCAN": -8.8}, "RPBE": {"eV": 16.63, "percent_over_r²SCAN": -6.3}, "HSE06": {"eV": 17.9, "percent_over_r²SCAN": 0.8}, "with_other_settings": {"r²SCAN on four k-points": {"eV": 17.69, "percent_over_r²SCAN": -0.3}, "r²SCAN at 900 eV, with the PAW files Si_GW, C_h_GW": {"eV": 17.78, "percent_over_r²SCAN": 0.2}}, "the_methods_agree_on_its_sign": true}, "energy_stored_in_the_relaxed_damage": {"r²SCAN": {"eV": 10.43}, "PBEsol": {"eV": 9.52, "percent_over_r²SCAN": -8.8}, "RPBE": {"eV": 9.75, "percent_over_r²SCAN": -6.5}, "HSE06": {"eV": 10.42, "percent_over_r²SCAN": -0.1}, "with_other_settings": {"r²SCAN on four k-points": {"eV": 10.43, "percent_over_r²SCAN": 0.0}, "r²SCAN at 900 eV, with the PAW files Si_GW, C_h_GW": {"eV": 10.45, "percent_over_r²SCAN": 0.1}}, "the_methods_agree_on_its_sign": true}, "spin": "In r²SCAN, a start from parallel moments on the atoms around the damage finds no lower state with spin."}, "projectiles_from_r²SCAN's_threshold_for_any_damage": {"about": "The least energy with which each could hand a free atom of this element 19.7 eV, in one head-on collision. These aren't a real ion's thresholds: it loses energy on its way in and pushes on several atoms at once, but in a compound can hand on more by way of another element's atom.", "ions_eV": {"H": 68.9, "He": 26.3, "B": 19.8, "F": 20.8, "Ar": 27.7, "As": 41.4, "Xe": 64.1}, "electron_keV": 98.4}, "structures": {"about": "Lengths are in Å, positions are Cartesian, and atoms are counted from 0.", "primitive_cell": {"symbols": ["Si", "Si", "Si", "Si", "C", "C", "C", "C"], "cell": [[3.0771, 0.0, 0.0], [-1.5386, 2.6649, 0.0], [0.0, 0.0, 10.075]], "positions": [[1.5386, 2.6649, 10.0748], [0.0, 0.0, 5.0373], [0.0, 1.7766, 2.519], [1.5386, 0.8883, 7.5565], [0.0, 0.0, 1.8881], [0.0, 0.0, 6.9256], [0.0, 1.7766, 4.4136], [1.5386, 0.8883, 9.4511]]}, "struck_atom_of_the_primitive_cell": 4, "supercell_in_primitive_vectors": [[-3, 0, 1], [3, 0, 1], [5, 4, 0]], "struck_atom_of_the_supercell": {"number": 4, "starts_at": [-6.155, 0.0, 11.963]}, "supercell_after_the_kick_of_20.6_eV": {"symbols": ["Si", "Si", "Si", "Si", "C", "C", "C", "C", "Si", "Si", "Si", "Si", "C", "C", "C", "C", "Si", "Si", "Si", "Si", "C", "C", "C", "C", "Si", "Si", "Si", "Si", "C", "C", "C", "C", "Si", "Si", "Si", "Si", "C", "C", "C", "C", "Si", "Si", "Si", "Si", "C", "C", "C", "C", "Si", "Si", "Si", "Si", "C", "C", "C", "C", "Si", "Si", "Si", "Si", "C", "C", "C", "C", "Si", "Si", "Si", "Si", "C", "C", "C", "C", "Si", "Si", "Si", "Si", "C", "C", "C", "C", "Si", "Si", "Si", "Si", "C", "C", "C", "C", "Si", "Si", "Si", "Si", "C", "C", "C", "C", "Si", "Si", "Si", "Si", "C", "C", "C", "C", "Si", "Si", "Si", "Si", "C", "C", "C", "C", "Si", "Si", "Si", "Si", "C", "C", "C", "C", "Si", "Si", "Si", "Si", "C", "C", "C", "C", "Si", "Si", "Si", "Si", "C", "C", "C", "C", "Si", "Si", "Si", "Si", "C", "C", "C", "C", "Si", "Si", "Si", "Si", "C", "C", "C", "C", "Si", "Si", "Si", "Si", "C", "C", "C", "C", "Si", "Si", "Si", "Si", "C", "C", "C", "C", "Si", "Si", "Si", "Si", "C", "C", "C", "C", "Si", "Si", "Si", "Si", "C", "C", "C", "C", "Si", "Si", "Si", "Si", "C", "C", "C", "C"], "cell": [[-9.2314, 0.0, 10.075], [9.2314, 0.0, 10.075], [9.2314, 10.6595, 0.0]], "positions": [[-4.62, 2.66, 20.15], [-6.18, -0.02, 15.13], [-6.38, 1.7, 12.72], [-4.61, 0.89, 17.62], [-4.71, 2.03, 11.78], [-6.15, -0.01, 17.01], [-6.19, 1.77, 14.58], [-4.6, 0.89, 19.52], [-1.54, 2.65, 20.15], [-3.11, 0.0, 15.06], [-3.01, 1.64, 12.56], [-1.54, 0.88, 17.62], [-3.0, -0.09, 11.92], [-3.09, 0.0, 16.97], [-3.1, 1.78, 14.44], [-1.52, 0.88, 19.52], [-3.07, 5.31, 20.15], [-4.63, 2.68, 15.11], [-4.64, 4.77, 12.72], [-3.07, 3.55, 17.63], [-5.14, 3.13, 12.44], [-4.61, 2.67, 17.0], [-4.61, 4.52, 14.58], [-3.07, 3.54, 19.52], [1.54, 2.66, 10.07], [-0.01, 0.0, 5.05], [-0.06, 1.79, 2.52], [1.54, 0.88, 7.56], [-0.04, 0.02, 1.9], [0.0, 0.0, 6.93], [-0.02, 1.78, 4.42], [1.55, 0.89, 9.45], [1.55, 2.63, 20.18], [0.0, 0.0, 15.12], [-0.01, 1.78, 12.6], [1.58, 0.86, 17.68], [0.0, 0.01, 11.96], [0.02, 0.0, 17.02], [-0.01, 1.78, 14.49], [1.63, 0.82, 19.62], [0.01, 5.31, 20.16], [-1.55, 2.66, 15.1], [-1.55, 4.46, 12.61], [0.0, 3.54, 17.63], [-1.57, 2.67, 11.96], [-1.54, 2.65, 16.99], [-1.54, 4.45, 14.5], [0.01, 3.53, 19.53], [-1.52, 7.97, 20.15], [-3.05, 5.36, 15.15], [-3.05, 7.16, 12.6], [-1.52, 6.21, 17.64], [-3.06, 5.4, 11.97], [-3.06, 5.33, 17.02], [-3.07, 7.13, 14.49], [-1.52, 6.2, 19.53], [4.63, 2.55, 20.02], [3.07, 0.0, 15.1], [3.06, 1.79, 12.59], [4.63, 0.85, 17.57], [3.07, 0.01, 11.96], [3.08, -0.02, 16.98], [3.07, 1.78, 14.49], [4.68, 0.81, 19.42], [3.09, 5.33, 20.15], [1.54, 2.66, 15.12], [1.53, 4.45, 12.6], [3.08, 3.54, 17.64], [1.52, 2.67, 11.96], [1.54, 2.64, 17.02], [1.54, 4.44, 14.49], [3.1, 3.52, 19.55], [1.54, 7.99, 20.15], [0.0, 5.33, 15.11], [0.02, 7.15, 12.59], [1.54, 6.21, 17.64], [0.0, 5.35, 11.97], [0.01, 5.32, 17.0], [0.0, 7.11, 14.49], [1.54, 6.2, 19.53], [0.01, 10.66, 20.15], [-1.53, 8.0, 15.11], [-1.54, 9.79, 12.59], [0.01, 8.88, 17.63], [-1.52, 8.02, 11.96], [-1.52, 7.98, 17.0], [-1.54, 9.78, 14.49], [0.01, 8.88, 19.53], [7.69, 2.66, 20.15], [6.16, 0.0, 15.1], [6.13, 1.79, 12.59], [7.7, 0.88, 17.62], [6.15, 0.01, 11.96], [6.18, -0.02, 16.97], [6.15, 1.78, 14.49], [7.72, 0.88, 19.51], [6.14, 5.33, 20.15], [4.61, 2.67, 15.11], [4.61, 4.45, 12.59], [6.15, 3.55, 17.63], [4.6, 2.67, 11.96], [4.61, 2.65, 17.0], [4.61, 4.45, 14.49], [6.15, 3.54, 19.54], [4.62, 8.0, 20.15], [3.07, 5.33, 15.11], [3.07, 7.12, 12.58], [4.61, 6.22, 17.62], [3.07, 5.33, 11.96], [3.08, 5.32, 17.0], [3.07, 7.11, 14.48], [4.62, 6.22, 19.52], [3.09, 10.66, 20.15], [1.53, 7.99, 15.12], [1.57, 9.94, 12.65], [3.08, 8.88, 17.63], [1.57, 8.07, 11.97], [1.54, 7.98, 17.01], [1.51, 9.77, 14.54], [3.08, 8.88, 19.53], [9.23, 5.33, 20.16], [7.68, 2.67, 15.12], [7.69, 4.44, 12.59], [9.22, 3.56, 17.64], [7.65, 2.68, 11.96], [7.69, 2.67, 17.01], [7.69, 4.45, 14.49], [9.23, 3.55, 19.54], [7.7, 8.0, 20.15], [6.15, 5.34, 15.11], [6.16, 7.1, 12.59], [7.69, 6.22, 17.63], [6.15, 5.32, 11.96], [6.15, 5.33, 17.0], [6.15, 7.11, 14.48], [7.69, 6.21, 19.53], [6.16, 10.66, 20.15], [4.6, 8.02, 15.06], [4.57, 9.77, 12.34], [6.15, 8.88, 17.61], [4.63, 7.94, 11.93], [4.61, 8.0, 16.97], [4.56, 9.8, 14.37], [6.16, 8.88, 19.52], [12.31, 5.32, 20.15], [10.75, 2.68, 15.14], [10.77, 4.45, 12.61], [12.3, 3.55, 17.63], [10.68, 2.68, 11.96], [10.76, 2.67, 17.02], [10.77, 4.45, 14.5], [12.31, 3.55, 19.53], [10.78, 8.0, 20.16], [9.23, 5.33, 15.12], [9.24, 7.1, 12.59], [10.76, 6.22, 17.65], [9.23, 5.33, 11.97], [9.23, 5.33, 17.01], [9.23, 7.11, 14.49], [10.77, 6.22, 19.54], [9.26, 10.65, 20.17], [7.69, 7.99, 15.11], [7.73, 9.72, 12.59], [9.23, 8.88, 17.64], [7.71, 7.96, 11.96], [7.69, 7.99, 17.0], [7.69, 9.77, 14.49], [9.24, 8.88, 19.53], [13.86, 7.94, 20.12], [12.29, 5.36, 15.14], [12.28, 7.18, 12.59], [13.85, 6.21, 17.63], [12.26, 5.44, 11.96], [12.3, 5.34, 17.02], [12.3, 7.13, 14.49], [13.86, 6.18, 19.51], [12.5, 10.52, 20.23], [10.76, 8.0, 15.11], [10.76, 9.79, 12.59], [12.32, 8.86, 17.62], [10.75, 8.03, 11.96], [10.77, 7.99, 17.0], [10.76, 9.78, 14.48], [12.33, 8.82, 19.49], [15.44, 10.62, 20.11], [13.85, 8.0, 15.11], [13.84, 9.79, 12.59], [15.4, 8.86, 17.61], [13.85, 8.02, 11.97], [13.86, 7.98, 16.99], [13.84, 9.78, 14.48], [15.4, 8.84, 19.51]]}}, "run_times": ["r²SCAN relaxation of the crystal's own cell in VASP (8 atoms): 116 s on 16 vCPUs (AMD EPYC).", "r²SCAN relaxation in VASP (192 atoms): 622 s on 32 vCPUs (AMD EPYC).", "a leg of a r²SCAN trajectory in VASP, 7 runs (192 atoms): 1,110 to 3,683 s each on 32 vCPUs (AMD EPYC, Intel Xeon).", "r²SCAN relaxation after a trajectory, in VASP (192 atoms): 566 s on 32 vCPUs (Intel Xeon).", "single points in VASP (r²SCAN, PBEsol, RPBE), 3 runs (192 atoms): 223 to 808 s each on 32 vCPUs (AMD EPYC, Intel Xeon).", "single point in VASP (r²SCAN), 7 runs (192 atoms): 268 to 1,529 s each on 32 vCPUs (AMD EPYC, Intel Xeon).", "single points in VASP (r²SCAN, HSE06), 3 runs (192 atoms): 1,075 to 1,425 s each on 32 vCPUs (AMD EPYC).", "r²SCAN single point in VASP, with Bader's charges by critic2 (192 atoms): 201 s on 32 vCPUs (AMD EPYC)."]}